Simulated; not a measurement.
{"formula": "Sr2SnO4", "space_group": "Pbam", "property": "dielectric response", "method": {"name": "r²SCAN perturbation theory, at 0 K", "program": "dft", "known_error": "In our tests against measurements, in r²SCAN, electronic permittivities of main-group and closed-shell compounds were typically 4% too high (65 crystals), and static ones under 20 were 4% off (85, mostly measured at room temperature)."}, "notes": ["The indices and the reflectance, at normal incidence, hold well below the gap and above the vibrations, and the polarisability is by Clausius and Mossotti's relation. A single permittivity is a mean over directions, and the single index and the reflectance follow from the mean electronic permittivity. The principal indices are listed lowest first, and the birefringence is their spread.", "Tensors have x along a and y in the plane of a and b, and a Born tensor is that of the atom at its site's listed position, with a row for each direction of the field. An element's sites are numbered in the structure's order.", "The listed frequencies are harmonic, at Γ and transverse, with each degenerate set given once. Stability away from Γ wasn't calculated.", "The values leave out spin–orbit coupling.", "The remaining notes are on the crystal's structure and ground state.", "The gap in r²SCAN is typically 20 to 30% too narrow, by our tests."], "values": {"static_permittivity": 11.8, "electronic_permittivity": 3.68, "ionic_permittivity": 8.12, "refractive_index": 1.92, "principal_refractive_indices": [1.89, 1.906, 1.961], "birefringence": 0.07, "reflectance_below_the_gap": 0.099, "electronic_polarisability_Å3_per_formula_unit": 11.7, "static_permittivity_tensor": [[10.6, 0, 0], [0, 11.0, 0], [0, 0, 13.8]], "electronic_permittivity_tensor": [[3.63, 0, 0], [0, 3.57, 0], [0, 0, 3.84]], "born_charges_e": [{"site": "Sr", "mean": 2.44, "tensor": [[2.77, 0.23, 0], [0.37, 2.33, 0], [0, 0, 2.21]]}, {"site": "Sn", "mean": 3.81, "tensor": [[3.02, -0.12, 0], [-0.17, 3.63, 0], [0, 0, 4.77]]}, {"site": "O1", "mean": -2.19, "tensor": [[-2.22, -0.21, 0], [-0.2, -1.93, 0], [0, 0, -2.43]]}, {"site": "O2", "mean": -2.15, "tensor": [[-2.07, 0.05, 0], [0.17, -2.22, 0], [0, 0, -2.17]]}], "infrared_active_frequencies_cm-1": [107, 113, 124, 148, 178, 190, 231, 281, 349, 349, 361, 381, 385, 436, 446, 555, 604], "permittivity_that_each_adds": [0.36, 0.0, 0.17, 0.19, 0.93, 0.75, 0.22, 3.07, 0.19, 0.39, 1.05, 0.34, 0.08, 0.16, 0.01, 0.21, 0.01], "other_optical_frequencies_cm-1": [92, 96, 100, 124, 126, 157, 159, 220, 248, 263, 273, 274, 283, 363, 364, 374, 384, 441, 445, 500, 577, 598], "highest_polar_longitudinal_frequency_cm-1": 633}, "structure": {"cell": {"a": 6.088, "b": 10.101, "c": 3.371}, "sites": [["Sr", "4g", 0.0705, 0.3199, 0], ["Sn", "2b", 0, 0, 0.5], ["O", "4g", 0.2133, 0.0499, 0], ["O", "4h", 0.1289, 0.8154, 0.5]], "relaxed_in": "r²SCAN", "starting_structure": "a calculated one from the Alexandria database"}, "ground_state": {"method": "r²SCAN", "program": "dft", "energy_above_hull_meV_per_atom": 36, "magnetic_order": "none"}, "notes_on_the_results": {"notes": ["Of the 8.12 that the ions add to the mean permittivity, 3.07 comes from the vibration at 281 cm⁻¹ (kinetic energy 83% O), 1.05 from that at 361 cm⁻¹ (74% O and 26% Sn) and 0.93 from that at 178 cm⁻¹ (45% Sr, 40% Sn and 15% O). The lowest vibration that adds 0.1 or more is at 107 cm⁻¹ (61% Sn, 21% O and 19% Sr), and adds 0.36. The polar vibrations' mean frequency, weighted by what each adds and taken over inverse squares, is 224 cm⁻¹.", "The lowest optical vibration's kinetic energy is 92% Sr, and the highest one's 83% O and 17% Sn.", "The structure's symmetry forbids piezoelectricity.", "The remaining notes are on the crystal's structure and ground state.", "The crystal lies 36 meV per atom above another structure of this formula, one from the Materials Project in space group P4_2/ncm."]}, "run_times": {"this_property": ["r²SCAN DFPT Γ-point phonons, permittivity and Born charges with their ground state (14 atoms, 48 k-points, further k-points of its own for the field's response): 49 s on 16 vCPUs (Intel Xeon)."]}}